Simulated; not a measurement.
{"reaction": "MoF3Cl2 → MoF3Cl + Cl", "what": "Loss of Cl from dichlorotrifluoromolybdenum as a radical, in the gas", "about": "Each species is calculated as one uncharged molecule in vacuum, in its lowest form found, whatever its form in a real solid, liquid or vapour. Molecules are chosen to fill series, and some have never been made.", "series": ["Loss of Cl from MoCl2Z3 as a radical, in the gas", "Loss of Cl from MoClₙF₅₋ₙ as a radical, in the gas"], "method": {"program": "The DFT code, in Gaussian basis sets, with all electrons and scalar relativity (X2C).", "structures": "Shapes, conformers and spins were searched with the learned potential OrbMol-v2. The lowest few of each spin were then relaxed in PBE0-D3(BJ), which also gave the harmonic vibrations. That used x2c-TZVPPall on C and H, and the energies' basis on other atoms.", "energies": "Single points on those structures, each with a search for lower electronic states, in x2c-TZVPPall (quadruple zeta from K on) with added diffuse functions, and with no counterpoise correction. Open shells are unrestricted, and so is a singlet where that lowers it. Each species has the spin that is lowest in ωB97M-V, which is the main method. ωB97M(2) is a double hybrid. Its second-order term can fail badly for a partly filled d shell, above all in the first row.", "CCSD(T)": "On restricted Hartree–Fock orbitals, in x2c-TZVPPall, plus MP2's change on going to x2c-QZVPPall with added diffuse functions. Hf to Hg instead have cc-pwCVTZ-PP and cc-pwCVQZ-PP, with core potentials. The valence is correlated, with any shells just under it, and the rest is frozen. It isn't extrapolated to a complete basis.", "thermal_terms": "An ideal gas at 1 bar, of rigid rotors with PBE0-D3(BJ)'s unscaled harmonic vibrations. The entropy of modes under about 100 cm⁻¹ is damped by Grimme's formula. Only one conformer counts, so entropies and free energies of floppy molecules are rough. All the methods share these terms, and the spin–orbit shift.", "charges_and_bond_orders": "Intrinsic charges and spin populations come from the DFT code's own form of intrinsic atomic orbitals, and bond orders are Wiberg–Mayer indices in similar orbitals.", "spin_orbit_coupling": "Its shift is that of self-consistent two-component PBE0, in a triple-zeta basis with spin–orbit core potentials on heavy atoms. A light degenerate radical has its first-order lowering instead, and a free F, Cl or Br atom has its hydride's shift plus that lowering (an atom's from the DFT code's built-in PBE atom)."}, "check_against_measurements": "On 30 measured transition metals' bond enthalpies (nearly all to F, Cl or methyl, and none of them to Zr or Hf), ωB97M-V is off by a mean of 18 kJ/mol (4.8%), and passes the marks that were set beforehand. Its changes between like molecules are 23% off, and 47 of the 49 clear ones have the right sign. The other methods' mean errors are PBE0-D3(BJ) 3.7%, r²SCAN-D4 6.2%, ωB97M(2) 5.3%, CCSD(T) 3.8% on 25. CCSD(T)'s leaves out 1 case with a free Cu atom or opposed spins, withheld by a rule made after this check showed that such values can be far off.", "check_of_the_search": "Of 139 random reactions that were searched again, with 2.5 times the effort and other random starts, 0 of 263 species and 2 of 32 saddles came out over 4 kJ/mol lower. The largest fall in a barrier was 41 kJ/mol (13%). The reaction enthalpies moved by a mean of 0.1 kJ/mol (0.04%). That leaves out 1 whose repeat hadn't ended.", "products_less_reactants": {"enthalpy_at_298_K_kJ_per_mol": {"ωB97M-V": 230.0, "PBE0-D3(BJ)": 241.1, "r²SCAN-D4": 273.3, "ωB97M(2)": 244.9, "CCSD(T)": 231.7}, "agreement": "The 5 values agree on its sign. They span 43 kJ/mol, or 19% of ωB97M-V's.", "its_parts_kJ_per_mol": {"ωB97M-V electronic energy": 236.4, "spin–orbit shift": -3.5, "PBE0-D3(BJ) zero-point energy": -6.5, "heating to 298 K": 3.6}, "PBE0-D3(BJ)_entropy_at_298_K_J_per_mol_K": 140, "ωB97M-V_Gibbs_energy_at_1_bar_kJ_per_mol": {"298 K": 188, "500 K": 160, "700 K": 133}, "D3(BJ)_dispersion's_part_of_PBE0's_value_kJ_per_mol": 7.4}, "the_broken_bond_in_PBE0-D3(BJ)": {"ligand": "Cl", "distances_Å": {"Mo–Cl": 2.281}, "bond_order": 0.91, "relaxed_force_constant_N_per_m": 243, "ligand's_intrinsic_charge_e": -0.34, "ligand's_Bader_charge_e": -0.49, "electronic_energy_to_part_the_unrelaxed_fragments_kJ_per_mol": 320, "their_relaxation_afterwards_kJ_per_mol": {"the rest": -72, "the ligand": 0}}, "ceilings_on_the_rate": {"method": "A rough ceiling, as no path was searched: the equilibrium constant, times the rate at which the two products would rejoin if every collision of hard spheres 5 Å across did so, and at most kT/h. A barrier to rejoining, a change of spin or the need to line up makes the real rate lower, perhaps by powers of ten. It's the forward rate alone, in the high-pressure limit, so a small molecule at a reactor's pressure can be far slower, and a surface far faster. The rates aren't checked against measurements, and an error of 10 kJ/mol changes one 8-fold at 300 °C. The methods share their entropies, whose error can be tenfold too, and isn't in the spread.", "200 °C": {"log10_of_the_rate_per_s": {"ωB97M-V": -8.3, "PBE0-D3(BJ)": -9.5, "r²SCAN-D4": -13.1, "ωB97M(2)": -9.9, "CCSD(T)": -8.5}, "spread_across_methods_in_powers_of_ten": 4.8, "in_ωB97M-V": {"set_by": "the products' parting", "ΔH_kJ_per_mol": 230, "log10_of_the_prefactor_of_exp(−ΔH/RT)_per_s": 17.1}}, "300 °C": {"log10_of_the_rate_per_s": {"ωB97M-V": -3.9, "PBE0-D3(BJ)": -4.9, "r²SCAN-D4": -7.8, "ωB97M(2)": -5.2, "CCSD(T)": -4.0}, "spread_across_methods_in_powers_of_ten": 3.9, "in_ωB97M-V": {"set_by": "the products' parting", "ΔH_kJ_per_mol": 230, "log10_of_the_prefactor_of_exp(−ΔH/RT)_per_s": 17.1}}, "400 °C": {"log10_of_the_rate_per_s": {"ωB97M-V": -0.8, "PBE0-D3(BJ)": -1.7, "r²SCAN-D4": -4.2, "ωB97M(2)": -2.0, "CCSD(T)": -1.0}, "spread_across_methods_in_powers_of_ten": 3.4, "in_ωB97M-V": {"set_by": "the products' parting", "ΔH_kJ_per_mol": 230, "log10_of_the_prefactor_of_exp(−ΔH/RT)_per_s": 17.0}}}, "species": [{"species": "MoF3Cl2", "name": "dichlorotrifluoromolybdenum", "formula": "Cl2F3Mo", "spin": "doublet", "⟨S²⟩_in_ωB97M-V": 0.754, "starts_relaxed": {"by the learned potential": 16, "by DFT, until clearly higher": 7}, "in_PBE0-D3(BJ)": {"bonds_to_the_centre": [{"ligand": "F", "count": 2, "distances_Å": {"Mo–F": 1.799}, "bond_order": 0.88, "relaxed_force_constant_N_per_m": 477, "ligand's_intrinsic_charge_e": -0.38}, {"ligand": "F", "count": 1, "distances_Å": {"Mo–F": 1.871}, "bond_order": 0.72, "relaxed_force_constant_N_per_m": 403, "ligand's_intrinsic_charge_e": -0.48}, {"ligand": "Cl", "count": 1, "distances_Å": {"Mo–Cl": 2.214}, "bond_order": 1.08, "relaxed_force_constant_N_per_m": 294, "ligand's_intrinsic_charge_e": -0.21}, {"ligand": "Cl", "count": 1, "distances_Å": {"Mo–Cl": 2.281}, "bond_order": 0.91, "relaxed_force_constant_N_per_m": 243, "ligand's_intrinsic_charge_e": -0.34}], "angles_degrees": {"Cl–Mo–Cl": [93], "Cl–Mo–F": [90, 91, 114, 177], "F–Mo–F": [88, 132]}, "centre's_charge_e": {"intrinsic": 1.79, "Bader": 2.59}, "centre's_intrinsic_spin_population": 0.83, "dipole_moment_D": 0.4, "highest_filled_level_eV": -7.98, "orbital_gap_eV": 3.08, "zero_point_energy_kJ_per_mol": 25.5, "entropy_at_298_K_J_per_mol_K": 383, "strongest_harmonic_infrared_bands_[cm⁻¹,km/mol]": [[392, 77], [454, 53], [650, 195], [724, 117], [736, 224]], "atoms_Å": "Mo 0.000 0.000 0.000; F -1.296 -0.164 -1.237; F -1.025 -1.086 1.127; F 0.222 1.127 1.385; Cl 1.553 -1.573 -0.127; Cl 1.160 1.413 -1.365"}}, {"species": "MoF3Cl", "name": "chlorotrifluoromolybdenum", "formula": "ClF3Mo", "spin": "triplet", "⟨S²⟩_in_ωB97M-V": 2.006, "spins_tried": ["singlet", "triplet"], "electronic_energies_of_other_low_spins_over_this_one_kJ_per_mol": {"broken-symmetry singlet (a mixture of spins, with ⟨S²⟩ = 1.00 in ωB97M-V)": {"ωB97M-V": 34.1, "PBE0-D3(BJ)": 37.9, "r²SCAN-D4": 42.8, "ωB97M(2)": 35.5}}, "starts_relaxed": {"by the learned potential": 22, "by DFT, until clearly higher": 11}, "in_PBE0-D3(BJ)": {"bonds_to_the_centre": [{"ligand": "F", "count": 3, "distances_Å": {"Mo–F": 1.841}, "bond_order": 0.82, "relaxed_force_constant_N_per_m": 451, "ligand's_intrinsic_charge_e": -0.47}, {"ligand": "Cl", "count": 1, "distances_Å": {"Mo–Cl": 2.244}, "bond_order": 1.0, "relaxed_force_constant_N_per_m": 276, "ligand's_intrinsic_charge_e": -0.32}], "angles_degrees": {"Cl–Mo–F": [104, 105], "F–Mo–F": [114]}, "centre's_charge_e": {"intrinsic": 1.73, "Bader": 2.33}, "centre's_intrinsic_spin_population": 1.72, "dipole_moment_D": 0.75, "highest_filled_level_eV": -7.45, "orbital_gap_eV": 4.4, "zero_point_energy_kJ_per_mol": 19.0, "entropy_at_298_K_J_per_mol_K": 358, "strongest_harmonic_infrared_bands_[cm⁻¹,km/mol]": [[104, 11], [130, 27], [158, 19], [426, 67], [698, 444]], "atoms_Å": "Mo 0.000 0.000 0.000; F -0.174 -1.213 -1.374; F -1.550 0.914 0.391; F 0.867 -0.665 1.481; Cl 1.389 1.568 -0.803"}}, {"species": "Cl", "name": "chlorine atom", "formula": "Cl", "smiles": "[Cl]", "spin": "doublet", "⟨S²⟩_in_ωB97M-V": 0.752}], "run_times": ["search over shapes, conformers and spins, with the learned potential OrbMol-v2, 2 runs (5 to 6 atoms): 20 to 21 s each on 4 vCPUs (AMD EPYC).", "PBE0-D3(BJ) relaxations and vibrations, in the DFT code, 3 runs (1 to 6 atoms): 5 to 1,877 s each on 4 vCPUs (AMD EPYC, Intel Xeon).", "single points in four functionals, with PBE0's charges and bond orders, in the DFT code, 4 runs (1 to 6 atoms): 7 to 135 s each on 4 vCPUs (AMD EPYC, Intel Xeon).", "PBE0 single points without and with spin–orbit coupling, in the DFT code, 3 runs (2 to 6 atoms): 3 to 58 s each on 4 vCPUs (AMD EPYC).", "CCSD(T) in a triple-zeta basis, and MP2 in a quadruple-zeta one, in the DFT code (6 atoms): 293 s on 16 vCPUs (AMD EPYC).", "CCSD(T) in a triple-zeta basis, and MP2 in a quadruple-zeta one, in the DFT code (5 atoms): 186 s on 8 vCPUs (AMD EPYC).", "CCSD(T) in a triple-zeta basis, and MP2 in a quadruple-zeta one, in the DFT code (1 atoms): 4 s on 4 vCPUs (AMD EPYC).", "PBE0-D3(BJ) single points of the two unrelaxed fragments, in the DFT code (5 atoms): 9 s on 4 vCPUs (AMD EPYC)."]}